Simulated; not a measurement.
{"property": "core-level binding energies and their shifts (XPS)", "surface": "bare GaAs(110)", "species": "SiMe3(NMe2) ((dimethylamino)trimethylsilane), adsorbed whole. Its N is bonded to 1 Ga of the surface.", "structure_from": "r²SCAN+rVV10 in our DFT code relaxed it, after a search with a learned potential. It's the lowest structure found in which the adsorbate stays whole, and its reactions, which may lead lower, weren't searched for. In that functional it lies at -1.06 eV from the clean slab and the free adsorbate.", "series": ["Core levels after adsorption of trimethylsilyl compounds, Me3SiX, on bare GaAs(110), changing the group X", "Core levels after adsorption of SiMe3(NMe2) on the bare (110) faces of zinc-blende semiconductors, changing the compound"], "slab": "The slab was cut from the bulk crystal, with 5 atomic layers and a bare, relaxed back. The lowest 2 are held. Here its cell has 30 Ga, 30 As, Si, 5 C, 15 H and N in all, on 1.35 nm², which makes 0.74 of the added species per nm².", "definition": "A binding energy is the energy that takes one electron out of that atom's core shell, with the other electrons relaxed and the nuclei held, as in the main line of an X-ray photoelectron spectrum (XPS). It counts from the clean face's vacuum level, with the substrate's own lines held where they are on the clean face, as spectra are aligned in practice. A measured spectrum counts from the sample's Fermi level, and so lies several eV lower, so it's the distances between the lines here, the substrate's included, that compare with one. A shift is this line less the other, so that a positive one is a higher binding energy. Its initial-state part is the change in the depth of the shell's Kohn–Sham level without a hole, and its final-state part is the rest, which is negative where the hole is better screened. Satellites, multiplets and vibrations are left out.", "method": "Plane-wave PAW DFT in VASP 6.6.1, in r²SCAN, HSE06 and PBEsol, all on that one structure, with a cutoff of 450 eV, real-space projectors, Gaussian smearing of 0.05 eV, a shifted 2×2 mesh, and the Coulomb kernel cut off across the vacuum. The PAW files are Ga_d, As_GW, Si_GW, C, H and N_GW. Each energy is the difference of two self-consistent total energies, with and without the hole (ΔSCF). The hole is spherical and has no spin, and the rest of the core is frozen. The runs have no spin. The electron leaves the slab. Our own classical correction turns the thin slab, with a hole in every cell, into a thick solid with one hole. It treats the hole as a charge in a layered dielectric (after Komsa and Pasquarello, Phys. Rev. Lett. 110, 095505, 2013), whose permittivity is the slab's own answer to a field in r²SCAN. With a hole the bands' fillings are held, with few or no empty bands, so VASP's warnings of too few bands and of their order are expected. The energy is minimised until a step gains under 3 meV, or for at most 16 steps (twice, if those still gain over 30), in PBEsol from the ground state's orbitals, and then in each other functional from the last one's. That aims at the state which grows out of the ground state, though where the hole pulls an empty level down, electrons can drift into it. HSE06 took one point of that mesh, plus r²SCAN's change from there to the whole mesh. Charges are Bader's, from critic2, and count the hole's own. They're only a rough guide to a shift, since a hole makes its atom's basin swell, and the border between two atoms of one element moves easily. So a species' gain of Bader electrons overstates what the hole draws from the slab, most of all where its atom is bonded to the surface. A bond here is a distance within about 0.4 Å of the sum of two covalent radii.", "scale": "The calculation gives only differences, so each functional is made to match one measured line of each element, which no shift depends on: Si 2p3/2 at 107.1 eV in SiH4 gas (our estimate from the 107.3 eV that Ozaki et al., 2016 give for Si 2p, which we take for the doublet's centre); N 1s at 405.52 eV in NH3 gas (as given by Jana and Herbert, 2023); C 1s at 290.84 eV in CH4 gas (as given by Wang and Chong, 2025); Ga 2p3/2 at 1116.4 eV from the Fermi level in gallium (as given by the X-Ray Data Booklet), with HSE06 made to match r²SCAN on GaMe3 gas instead; As 3d5/2 at 41.7 eV from the Fermi level in arsenic (as given by the X-Ray Data Booklet), with HSE06 made to match r²SCAN on AsH3 gas instead. ", "known_errors": "Our lab check was on bare and ended faces of Si, Ge, diamond and SiC, small organic molecules on Si and Ge, and bare III–V faces. r²SCAN missed 31 measured shifts between two lines of one element in one sample by 0.12 eV on average, or 25% of their mean size (HSE06 by 0.12 eV and PBEsol by 0.14 eV), and by 0.6 at most, and had the right sign in 24 of the 25 of 0.2 eV or more. It missed 6 distances between lines of unlike elements by 0.17 eV on average, or 0.06% (HSE06 by 0.16 eV and PBEsol by 0.24 eV), and by 0.3 at most. In a change of those from one species or surface to another it missed by 0.23 eV, or 25% of the changes' mean size. That met our own marks. It had no case like this one, with such a species on this sort of substrate, so these values' errors may be larger. The scale of Ga and As is set in a metallic crystal, and carries over to other materials less well. On such scales r²SCAN's binding energies of gases were off from measurements by -0.1 to +0.1 eV for Sn, -1.2 to -0.3 eV for Ti, -1.1 to -0.3 eV for Cr, +0.3 to +0.4 eV for Fe and +0.2 to +0.9 eV for Co (at most 0.3%), and no other element was tested. A distance between such a line and another element's has that error too, and shifts between like compounds should be surer. On the molecules by which we chose the PAW files, r²SCAN's shifts differed on average from those of all-electron PySCF, whose whole core relaxes, by 0.18 eV for Si (7%; 6 molecules; 0.11 eV in the final-state part alone), 0.04 eV for N (1%; 8 molecules; 0.02 eV in the final-state part alone), 0.05 eV for C (1%; 10 molecules; 0.03 eV in the final-state part alone), 0.04 eV for Ga (2%; 4 molecules; 0.29 eV in the final-state part alone) and 0.07 eV for As (3%; 3 molecules; 0.03 eV in the final-state part alone). In tests on a few insulators and semiconductors, a line moved by 0.03 eV on average and 0.16 at most with the holes twice as far apart, at the same coverage (21 holes, in PBEsol); by 0.03 eV on average and 0.10 at most with a thicker slab (9 holes, in PBEsol); by 0.01 eV on average and 0.08 at most with a finer k-mesh (15 holes, in PBEsol); by 0.03 eV on average and 0.13 at most with a cutoff of 600 eV and exact projectors (9 holes, in r²SCAN). Between our thin slabs of one compound, the distance of the substrate's own lines from each other varies by up to about 0.4 eV (0.7 in SrTiO₃). No shift of a surface species from a free molecule was checked against measurements, and such a one also has the error of the face's vacuum level. The lines are for this coverage, and include the field of the species in the other cells. In three PBEsol tests outside metals, a quarter of the coverage moved a line by 0.14 to 0.37 eV, or 14 to 27% of the species' change to the vacuum level. A line also depends on its structure: bonds 0.02 Å shorter moved one molecule's Hf 4f by 0.22 eV.", "substrate": {"about": "Its own lines are of a hole on one atom near the clean slab's middle, which is only 4 Å under its outermost atoms, moved by their initial-state shifts to the mean of that element's atoms there.", "binding_energy_eV": {"Ga 2p3/2": {"r²SCAN": 1121.82, "HSE06": 1121.84, "PBEsol": 1121.66}, "As 3d5/2": {"r²SCAN": 45.7, "HSE06": 45.74, "PBEsol": 45.76}}, "electronic_permittivity_in_the_slab's_middle_in_r²SCAN": 11.7, "change_of_the_vacuum_level_from_the_clean_face's_in_r²SCAN_eV": -1.01}, "lines": [{"line": "Si 2p3/2", "atom": "Si1", "which_is": "Si in SiMe3(NMe2), bonded to N and 3 C", "atoms_like_it_with_itself": 1, "bond_lengths_ang": {"N": [1.83], "C": [1.86, 1.86, 1.87]}, "height_over_the_clean_face's_outermost_heavy_atom_ang": 3.2, "binding_energy_eV": {"r²SCAN": 106.26, "HSE06": 106.27, "PBEsol": 106.2}, "shifts": [{"from": "free SiMe3(NMe2)'s Si bonded to N and 3 C", "eV": {"r²SCAN": 0.41, "HSE06": 0.39, "PBEsol": 0.34}, "initial-state_part_in_r²SCAN_eV": 1.72, "final-state_part_in_r²SCAN_eV": -1.31}], "in_r²SCAN": {"bader_charge_without_and_with_the_hole_e": [2.84, 2.04], "species'_gain_of_bader_electrons_with_the_hole": 0.15, "correction_for_the_hole's_images_already_included_eV": 2.84}}, {"line": "N 1s", "atom": "N2", "which_is": "N in SiMe3(NMe2), bonded to 2 C and Si, and to Ga of the surface", "atoms_like_it_with_itself": 1, "bond_lengths_ang": {"C": [1.48, 1.49], "Si": [1.83], "surface Ga": [2.17]}, "height_over_the_clean_face's_outermost_heavy_atom_ang": 1.7, "binding_energy_eV": {"r²SCAN": 404.43, "HSE06": 404.48, "PBEsol": 404.52}, "shifts": [{"from": "free SiMe3(NMe2)'s N bonded to 2 C and Si", "eV": {"r²SCAN": 0.7, "HSE06": 0.71, "PBEsol": 0.63}, "initial-state_part_in_r²SCAN_eV": 2.81, "final-state_part_in_r²SCAN_eV": -2.11}], "in_r²SCAN": {"bader_charge_without_and_with_the_hole_e": [-1.48, -1.31], "species'_gain_of_bader_electrons_with_the_hole": 0.24, "correction_for_the_hole's_images_already_included_eV": 2.54}}, {"line": "C 1s", "atom": "C3", "which_is": "C in SiMe3(NMe2), bonded to 3 H and N", "atoms_like_it_with_itself": 2, "bond_lengths_ang": {"H": [1.09, 1.09, 1.1], "N": [1.48]}, "height_over_the_clean_face's_outermost_heavy_atom_ang": 1.6, "binding_energy_eV": {"r²SCAN": 290.64, "HSE06": 290.63, "PBEsol": 290.53}, "shifts": [{"from": "free SiMe3(NMe2)'s C bonded to 3 H and N", "eV": {"r²SCAN": -0.52, "HSE06": -0.54, "PBEsol": -0.61}, "initial-state_part_in_r²SCAN_eV": 1.38, "final-state_part_in_r²SCAN_eV": -1.9}], "in_r²SCAN": {"bader_charge_without_and_with_the_hole_e": [0.26, -0.83], "species'_gain_of_bader_electrons_with_the_hole": 0.17, "range_of_the_like_atoms'_initial-state_shifts_from_this_one_eV": [0.0, 0.09], "correction_for_the_hole's_images_already_included_eV": 2.5}}, {"line": "C 1s", "atom": "C4", "which_is": "C in SiMe3(NMe2), bonded to 3 H and Si", "atoms_like_it_with_itself": 3, "bond_lengths_ang": {"H": [1.09, 1.09, 1.09], "Si": [1.86]}, "height_over_the_clean_face's_outermost_heavy_atom_ang": 3.3, "binding_energy_eV": {"r²SCAN": 289.58, "HSE06": 289.58, "PBEsol": 289.58}, "shifts": [{"from": "free SiMe3(NMe2)'s C bonded to 3 H and Si", "eV": {"r²SCAN": -0.09, "HSE06": -0.11, "PBEsol": -0.16}, "initial-state_part_in_r²SCAN_eV": 1.26, "final-state_part_in_r²SCAN_eV": -1.35}], "in_r²SCAN": {"bader_charge_without_and_with_the_hole_e": [-0.74, -1.44], "species'_gain_of_bader_electrons_with_the_hole": 0.13, "range_of_the_like_atoms'_initial-state_shifts_from_this_one_eV": [-0.07, 0.14], "correction_for_the_hole's_images_already_included_eV": 2.84}}, {"line": "Ga 2p3/2", "atom": "Ga5", "which_is": "surface Ga bonded to 3 As, and to N of the species", "atoms_like_it_with_itself": 1, "bond_lengths_ang": {"As": [2.44, 2.45, 2.53], "species N": [2.17]}, "height_over_the_clean_face's_outermost_heavy_atom_ang": -0.2, "binding_energy_eV": {"r²SCAN": 1121.93, "HSE06": 1121.97, "PBEsol": 1121.75}, "shifts": [{"from": "the substrate's own line", "eV": {"r²SCAN": 0.12, "HSE06": 0.13, "PBEsol": 0.1}, "initial-state_part_in_r²SCAN_eV": -0.15, "final-state_part_in_r²SCAN_eV": 0.27}], "in_r²SCAN": {"bader_charge_without_and_with_the_hole_e": [0.83, 0.79], "correction_for_the_hole's_images_already_included_eV": 2.23}}], "agreement_of_the_functionals": {"shifts_whose_sign_they_agree_on": 3, "shifts_whose_sign_they_disagree_on": 0, "other_shifts_within_0.1_eV_of_zero_in_one_or_more": 2, "their_mean_span": "0.07 eV, or 19% of the shifts' mean size"}, "clean_face's_top_atoms'_binding_energies_in_r²SCAN_eV": ["Ga bonded to 3 As, 0.7 Å deep: 1122.11"], "structure": {"about": "In Å, with z along the outward normal. The atoms with lines are numbered, and the rest of the species and the slab's nearest atoms follow.", "cell_ang": [[11.98, 0.0, 0.0], [0.0, 11.295, 0.0], [0.0, 0.0, 25.0]], "atoms": ["Si1 0.00 0.00 0.00", "N2 -0.57 -0.99 -1.44", "C3 0.25 -2.22 -1.56", "C4 1.85 -0.14 0.17", "Ga5 -0.43 -0.06 -3.39", "C -0.76 -0.78 1.52", "H -0.56 -1.85 1.60", "H -0.31 -0.31 2.40", "H -1.84 -0.62 1.58", "H 2.15 0.48 1.02", "H 2.39 0.23 -0.70", "H 2.16 -1.16 0.37", "C -0.58 1.76 -0.15", "H -0.11 2.28 -0.98", "H -0.31 2.28 0.78", "H -1.66 1.83 -0.27", "C -1.98 -1.39 -1.23", "H -2.06 -2.12 -0.43", "H -2.37 -1.85 -2.14", "H -2.59 -0.52 -0.99", "H 0.29 -2.78 -0.61", "H 1.26 -1.97 -1.87", "H -0.20 -2.87 -2.31", "As -2.46 1.29 -3.24", "As 1.65 1.22 -3.21", "As -0.37 -1.81 -5.22", "As 1.69 -4.67 -3.21", "As -2.35 -4.63 -3.19", "Ga -4.38 0.00 -3.86", "Ga -0.34 -5.79 -3.88", "Ga 3.61 -0.03 -3.85", "Ga -2.32 -3.30 -5.30", "Ga 1.59 -3.30 -5.28"]}, "run_times": ["the ground state of a slab in VASP, in PBEsol and then r²SCAN, with its answer to a field (82 atoms): 995 s on 16 vCPUs (Intel Xeon).", "the ground state of a slab in VASP, in PBEsol and then r²SCAN and then HSE06 (82 atoms): 1,424 s on 16 vCPUs (Intel Xeon).", "a core hole of a slab in VASP, in PBEsol and then r²SCAN, 5 runs (82 atoms): 483 to 819 s each on 16 vCPUs (AMD EPYC, Intel Xeon).", "a core hole of a slab in VASP, in PBEsol and then r²SCAN and then HSE06, 5 runs (82 atoms): 867 to 1,558 s each on 16 vCPUs (AMD EPYC, Intel Xeon)."]}